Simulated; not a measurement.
{"subject": "Diffusion of one W adatom on Al(111) with Ag in a quarter of its top layer", "series": ["Adatoms on Al(111) with Ag in a quarter of its top layer, in which the adatom changes", "W adatoms on Al(111), with a solute in a quarter of its top layer, in which the solute changes"], "substrate": "The cell has Ag₄Al₆₀ and one adatom, in 11.28 × 11.28 Å at 60°, and is 22.4 Å high. It was cut from the fcc crystal (a = 3.990 Å in r²SCAN+rVV10), with close-packed rows along x, and its lowest 32 atoms are held. The added element's arrangement is a chosen model, p(2×2), and wasn't compared with others, such as mixed, clustered or misfitted ones. The clean slab was relaxed in each semilocal method, also from one random shake, which found nothing lower by over 0.02 eV. No other reconstruction was tried, whatever the real face does.", "method": {"r²SCAN+rVV10": "Plane-wave PAW in the DFT code, with a cutoff of 450 eV (the middle of a smooth one), 3 × 3 k-points centred on Γ, Gaussian smearing of 0.15 eV extrapolated to zero, and a dipole correction. Spin is collinear, with a free moment. Each site and saddle is converged to 0.03 eV/Å on DFT's own forces, and each saddle's DFT curvature along its path is negative or nearly zero, unless a doubt says otherwise. Forces had an SCF tolerance of 1e-6 eV an atom, which is looser than the default. Each energy had the default, and the program's search for lower electronic states.", "PBEsol": "Converged in the same way at its own lattice constant (+0.6%), with a cutoff of 420 eV. It had a search of its own, from r²SCAN+rVV10's paths.", "RPBE": "Converged in the same way at its own lattice constant (+1.9%), with a cutoff of 420 eV. Its points began at r²SCAN+rVV10's, and it had no search of its own for other sites or paths.", "search": "The learned potential PET-MAD-S v1.6.0, corrected to this case's 66 r²SCAN+rVV10 points, proposed the structures. From 9 unlike places it found 6 sites and traced 6 paths between sites, and 5 exchanges with one surface atom, of which DFT followed the lowest if it came within about 0.6 eV of the hops. Every energy here is DFT's, but which sites a saddle joins, and the stability of each point in other directions, rest on that corrected potential.", "left_out": "The energies have no zero-point or thermal part, and no spin–orbit coupling. The cell is neutral, and the surface has no defects but those named."}, "known_errors": ["No measurement on a strained, capped, alloyed or partly covered metal was compared. Against 87 measured barriers on flat faces, mostly of metals, r²SCAN+rVV10's median error is 26% (0.08 eV), more often too high than too low, which misses our mark of 20%. Between cases that share an adatom or a substrate and differ by over 0.1 eV, it has the right order in 169 of 186 pairs, with a mean error of 47% of the mean difference. The measurements have errors too, and those of different laboratories sometimes differ severalfold. On the 67 that all three have, the median errors are 25% in r²SCAN+rVV10, 26% in PBEsol and 19% in RPBE.", "Against 26 measured adsorption energies of metal atoms, nearly all on metals, r²SCAN+rVV10's median error is 26% (0.53 eV; always guessing the measured median gives 15%), and it binds too strongly in 21. That misses our mark of 10%.", "A harder search from other starts, begun on another potential, was made for 24 random cases of this sort. It changed none of 31 barriers by over 0.03 eV, and 2 more had a value in only one of the searches. Rearranged structures are only met by chance, and it met one over 0.1 eV below the usual search's lowest in 1 of those cases. In one its lowest site was 1.6 eV (20%) higher.", "In 15 random cases on flat metals, two more layers with a finer k-mesh and more vacuum changed barriers by a mean of 0.01 eV (2% of their mean size) and at most 0.03 eV, and adsorption energies by a mean of 0.04 eV (1% or less of their mean size) and at most 0.14 eV. In 1 case the larger cell gave no barrier. In one more the two cells' lowest sites were unlike structures, 2.8 eV apart.", "In 11 random cases on flat metals, a wider cell changed barriers by a mean of 0.01 eV (3% of their mean size) and at most 0.07 eV, and adsorption energies by a mean of 0.04 eV (1% of their mean size) and at most 0.11 eV. In one more the two cells' lowest sites were unlike structures, 1.1 eV apart."], "meanings": "An adsorption energy is from the clean slab and the free atom, and is negative where the atom binds. A barrier for hopping is the highest saddle on the lowest route that was found from the adatom's lowest site to a copy of it, less that site's energy. A structure counts as rearranged, and not as a site, if an atom of the slab has left its place, or if the adatom lies over 2 Å below where it would touch the slab from above (by covalent radii). In an exchange the adatom takes a surface atom's place, and that atom becomes the adatom. Its barrier also counts from the lowest site.", "doubts": ["Some of these results are doubtful; see the notes after them."], "energies_eV": {"barrier for hopping, in the easiest direction": {"r²SCAN+rVV10": 0.413, "PBEsol": 0.297, "RPBE": 0.327}, "barrier for exchange with a surface atom": {"r²SCAN+rVV10": 0.429, "RPBE": 0.333}, "adsorption energy": {"r²SCAN+rVV10": -3.367, "PBEsol": -3.997, "RPBE": -3.164}, "energy after an exchange, from the adatom's lowest site": {"r²SCAN+rVV10": -3.723}, "adsorption energy in the rearranged structure": {"r²SCAN+rVV10": -7.279}}, "not_found": ["The barrier for exchange with a surface atom isn't given in PBEsol. Its saddle lies 0.07 eV above the lowest site, but it begins at another site, and in PBEsol the lowest way to there that was traced takes about 0.30 eV."], "agreement_between_methods": ["The barrier for hopping spans 0.116 eV among these 3 methods, or 34% of their mean size.", "The adsorption energy spans 0.833 eV among these 3 methods, or 24% of their mean size.", "Of the easiest hop and exchange, the two lie within 0.02 eV in r²SCAN+rVV10 and RPBE.", "They agree on the sign of each energy that more than one of them gives."], "routes_in_r²SCAN+rVV10": {"barrier for hopping, in the easiest direction": "Routes of this height span the whole plane. On the corrected potential one of them has 2 moves, of 3.3 and 3.3 Å, and advances by (2.8, 4.9) Å.", "barrier for exchange with a surface atom": "On the corrected potential the Ag atom that is pushed out ends 6.6 Å from where the adatom was."}, "sites_and_saddles_in_r²SCAN+rVV10": {"lowest site": {"place": "an hcp hollow (above an atom of the second layer)", "nearest_neighbours_A": "3 Al at 2.52", "height_over_the_clean_slab's_outermost_atom_A": 1.81, "most_displaced_atom_of_the_slab": "Al, by 0.13 Å", "adatom's_Hirshfeld_moment_muB": 2.87, "cell's_moment_muB": 3.47, "change_in_the_work_function_eV": -0.23, "atoms_around_the_adatom_A": "W 0.00 0.00 0.00; Al 1.51 0.87 -1.83; Al -1.51 0.87 -1.83; Al 0.00 -1.74 -1.83; Ag -2.89 -1.67 -1.80; Ag 0.00 3.34 -1.80; Ag 2.89 -1.67 -1.80; Al 0.00 0.00 -4.16"}, "saddle of the hop": {"energy_over_the_lowest_site_eV": 0.413, "place": "0.5 Å from a bridge", "nearest_neighbours_A": "1 Al at 2.42, 1 Al at 2.55, 1 Al at 2.70, 1 Ag at 2.90", "height_over_the_clean_slab's_outermost_atom_A": 1.63, "most_displaced_atom_of_the_slab": "Al, by 0.61 Å", "adatom's_Hirshfeld_moment_muB": 2.48, "cell's_moment_muB": 2.66, "change_in_the_work_function_eV": -0.04, "adatom's_rough_share_of_the_motion_along_the_path": 0.26, "atoms_around_the_adatom_A": "W 0.00 0.00 0.00; Al 0.94 -0.76 -2.09; Al -0.96 1.74 -1.60; Al 1.83 1.64 -1.11; Ag -2.48 -0.63 -1.37; Al -0.76 -2.75 -1.34; Ag 3.56 -0.76 -1.54; Al 2.06 -3.19 -1.69"}, "saddle of the exchange": {"energy_over_the_lowest_site_eV": 0.429, "nearest_neighbours_A": "2 Al at 2.42, 1 Ag at 2.69, 1 Al at 2.75", "height_over_the_clean_slab's_outermost_atom_A": 1.3, "most_displaced_atom_of_the_slab": "Al, by 0.59 Å", "adatom's_Hirshfeld_moment_muB": 1.83, "cell's_moment_muB": 1.96, "change_in_the_work_function_eV": -0.07, "adatom's_rough_share_of_the_motion_along_the_path": 0.18, "atoms_around_the_adatom_A": "W 0.00 0.00 0.00; Al 1.88 0.59 -1.41; Al -1.90 0.58 -1.40; Ag -0.01 -2.44 -1.11; Al -0.01 2.52 -1.11; Al -0.01 -0.43 -3.10; Al 2.73 -2.06 -1.30; Al -2.76 -2.07 -1.31"}, "end of the exchange": {"energy_over_the_lowest_site_eV": -3.723, "nearest_neighbours_A": "1 Al at 2.63, 2 Al at 2.64, 2 Al at 2.74, 2 Al at 2.75, 2 Al at 2.76", "height_over_the_clean_slab's_outermost_atom_A": -0.3, "most_displaced_atom_of_the_slab": "Ag, by 3.86 Å, with its neighbours 1 Al at 2.55, 1 Al at 2.59, 1 Al at 2.60 Å", "place": "in the place of the atom that it pushed out", "adatom's_Hirshfeld_moment_muB": 0.0, "change_in_the_work_function_eV": -0.16, "atoms_around_the_adatom_A": "W 0.00 0.00 0.00; Al 0.00 1.61 -2.08; Al 1.40 -0.83 -2.08; Al -1.40 -0.83 -2.08; Al -1.37 2.36 0.25; Al 1.37 2.36 0.25; Al 2.74 0.02 0.23; Al -2.74 0.02 0.23; Al 1.40 -2.36 0.27; Al -1.40 -2.36 0.27; Al 0.00 -3.29 -2.04; Al 2.84 1.63 -2.12; Al -2.84 1.63 -2.12; Ag 0.00 -3.36 2.21"}, "other site 1": {"energy_over_the_lowest_site_eV": 0.05, "place": "an fcc hollow (above no atom of the second layer)", "nearest_neighbours_A": "3 Al at 2.53", "height_over_the_clean_slab's_outermost_atom_A": 1.84, "most_displaced_atom_of_the_slab": "Al, by 0.10 Å", "adatom's_Hirshfeld_moment_muB": 2.91, "cell's_moment_muB": 3.25, "change_in_the_work_function_eV": -0.22, "atoms_around_the_adatom_A": "W 0.00 0.00 0.00; Al 0.00 1.72 -1.86; Al -1.49 -0.86 -1.86; Al 1.49 -0.86 -1.86; Ag 2.88 1.66 -1.85; Ag -2.88 1.66 -1.85; Ag 0.00 -3.32 -1.85"}, "rearranged structure": {"energy_over_the_lowest_site_eV": -3.912, "nearest_neighbours_A": "2 Al at 2.65, 1 Al at 2.66, 1 Ag at 2.69, 2 Al at 2.73, 2 Al at 2.75, 2 Al at 2.81", "height_over_the_clean_slab's_outermost_atom_A": -0.28, "most_displaced_atom_of_the_slab": "Ag, by 2.44 Å, with its neighbours 1 W at 2.69, 2 Al at 2.72 Å", "adatom's_Hirshfeld_moment_muB": 0.0, "change_in_the_work_function_eV": -0.22, "atoms_around_the_adatom_A": "W 0.00 0.00 0.00; Al 1.40 -0.84 -2.09; Al -1.40 -0.84 -2.09; Al 0.00 1.62 -2.11; Ag 0.00 -1.37 2.31; Al 1.38 2.34 0.22; Al -1.38 2.34 0.22; Al -2.74 0.00 0.21; Al 2.74 0.00 0.21; Al 1.39 -2.43 0.23; Al -1.39 -2.43 0.23; Al -2.84 1.62 -2.14; Al 2.84 1.62 -2.14; Al 0.00 -3.29 -2.12"}}, "in_the_other_searches": {"PBEsol": {"lowest site": {"place": "an hcp hollow (above an atom of the second layer)", "nearest_neighbours_A": "3 Al at 2.47", "size_of_the_adatom's_moment_muB": 1.81}, "saddle of the easiest hop": {"place": "0.5 Å from a bridge", "nearest_neighbours_A": "1 Al at 2.39, 1 Al at 2.56, 1 Al at 2.66, 1 Ag at 2.69", "size_of_the_adatom's_moment_muB": 1.25}}}, "clean_surface": {"work_function_eV": {"r²SCAN+rVV10": 4.12, "PBEsol": 4.1, "RPBE": 3.95}, "top_layer's_d_band_centre_from_the_Fermi_level_eV": {"r²SCAN+rVV10": {"Ag": -5.3}}}, "free_atom": {"moment_muB": {"r²SCAN+rVV10": 6.0, "PBEsol": 6.0, "RPBE": 6.0}, "note": "Each is that method's lowest state, while the real atom has 4 unpaired electrons (by ASE's table)."}, "notes_on_the_results": {"doubts": ["r²SCAN+rVV10 converged on a lower minimum than the one given, which the search's last paths don't include, so it may have missed a lower site.", "PBEsol converged on a lower saddle than the one given, which the search's last paths don't include, so it may have missed a lower route.", "PBEsol converged on a lower minimum than the one given, which the search's last paths don't include, so it may have missed a lower site.", "The search met a structure in which the atom has gone beneath the surface, or displaced or reacted with its atoms, and which is 3.91 eV lower in r²SCAN+rVV10 and 4.04 eV lower in PBEsol. So any barriers are those of a metastable adatom, and the barrier to that structure, which wasn't calculated, may be lower.", "In PBEsol a path between sites that is lower than the hop leads down into a rearranged structure, on the corrected potential. It wasn't counted as a hop, so the atom may well sink or react before it hops, and no rates are given.", "The separate search in PBEsol gave a lower barrier for hopping in the easiest direction. Its saddle isn't quite r²SCAN+rVV10's, so the difference may be a missed path's, and not the functional's.", "The methods give the adatom unlike spins at its lowest site, with 2.9 μB in r²SCAN+rVV10, 1.8 μB in PBEsol and 2.4 μB in RPBE."]}, "run_times": ["r²SCAN+rVV10 relaxation of a bulk metal in the DFT code (1 atoms): 7 s on 8 vCPUs (AMD EPYC).", "r²SCAN+rVV10 relaxation of a clean slab (64 atoms): 106 s on 16 vCPUs (AMD EPYC).", "search for sites and paths on the learned potential PET-MAD-S v1.6.0 (65 atoms): 667 s on 8 vCPUs (AMD EPYC).", "r²SCAN+rVV10 single points that steer the search in the DFT code, 15 runs (65 atoms): 9 to 19 s each on one H100.", "search for sites and paths on the learned potential PET-MAD-S v1.6.0, corrected to the DFT points so far, 14 runs (65 atoms): 642 to 1,577 s each on 8 vCPUs (AMD EPYC, Intel Xeon).", "r²SCAN+rVV10 points that settle a minimum, and its search for lower states, in the DFT code, 5 runs (65 atoms): 33 to 39 s each on one H100.", "r²SCAN+rVV10 points that settle a saddle, and its search for lower states, in the DFT code, 8 runs (65 atoms): 33 to 64 s each on one H100.", "r²SCAN+rVV10 single point of a clean slab, with the search for lower states, in the DFT code (64 atoms): 241 s on 16 vCPUs (AMD EPYC 9755).", "r²SCAN+rVV10 states of a free atom in the DFT code (1 atoms): 31 s on 8 vCPUs (AMD EPYC).", "PBEsol relaxation of a bulk metal in the DFT code (1 atoms): 5 s on 8 vCPUs (AMD EPYC).", "PBEsol relaxation of a clean slab, 2 runs (64 atoms): 19 to 234 s each on 16 vCPUs (AMD EPYC, Intel Xeon).", "PBEsol single point of a clean slab, with the search for lower states, in the DFT code (64 atoms): 119 s on 16 vCPUs (AMD EPYC 9755).", "PBEsol states of a free atom in the DFT code (1 atoms): 13 s on 8 vCPUs (AMD EPYC).", "PBEsol points that settle a minimum, and its search for lower states, in the DFT code, 8 runs (65 atoms): 25 to 82 s each on one H100.", "PBEsol points that settle a saddle, and its search for lower states, in the DFT code, 15 runs (65 atoms): 27 to 64 s each on one H100.", "PBEsol single points that steer the search in the DFT code, 14 runs (65 atoms): 9 to 25 s each on one H100.", "search for sites and paths on the learned potential PET-MAD-S v1.6.0, corrected to the DFT points so far (65 atoms): 640 s on 16 vCPUs (AMD EPYC).", "RPBE relaxation of a bulk metal in the DFT code (1 atoms): 6 s on 8 vCPUs (AMD EPYC).", "RPBE relaxation of a clean slab, 2 runs (64 atoms): 39 to 55 s each on 16 vCPUs (AMD EPYC, Intel Xeon).", "RPBE single point of a clean slab, with the search for lower states, in the DFT code (64 atoms): 127 s on 16 vCPUs (AMD EPYC 9755).", "RPBE states of a free atom in the DFT code (1 atoms): 13 s on 8 vCPUs (AMD EPYC).", "RPBE points that settle a minimum, and its search for lower states, in the DFT code, 2 runs (65 atoms): 24 to 35 s each on one H100.", "RPBE points that settle a saddle, and its search for lower states, in the DFT code, 5 runs (65 atoms): 27 to 60 s each on one H100."]}